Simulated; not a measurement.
{"formula": "Cu9Ga2Al", "space_group": "P4/mmm", "property": "electric field gradients and quadrupole couplings", "method": {"name": "r²SCAN", "program": "dft", "known_error": "In our tests on 74 crystals, 83 quadrupole couplings of various elements lay typically 10% from the measured ones, and within 25% four times in five, though small ones can be far off."}, "notes": ["The gradients are for atoms at rest. Vzz is the tensor's principal value of largest size. A coupling is the size of eQVzz/h, for the isotope's tabulated quadrupole moment Q (Stone, IAEA, INDC(NDS)-0833, 2021). A site's number counts its element's sites in the structure's order."], "caution": "Some of these results are doubtful; see the notes after them.", "structure": {"cell": {"a": 3.655, "c": 10.882}, "sites": [["Cu", "1a", 0, 0, 0], ["Cu", "2e", 0, 0.5, 0.5], ["Cu", "2g", 0, 0, 0.3335], ["Cu", "4i", 0, 0.5, 0.166], ["Ga", "2h", 0.5, 0.5, 0.3329], ["Al", "1c", 0.5, 0.5, 0]], "relaxed_in": "r²SCAN", "starting_structure": "a calculated one from the Alexandria database"}, "values": {"sites": {"Cu1": {"Vzz_1e21_V_per_m2": -2.56, "asymmetry": 0.0, "Vzz_axis": "along c", "isotope": "63Cu", "quadrupole_coupling_size_MHz": 13.6, "highest_NQR_line_MHz": 6.8}, "Cu2": {"Vzz_1e21_V_per_m2": -3.03, "asymmetry": 0.01, "Vzz_axis": "at right angles to c", "isotope": "63Cu", "quadrupole_coupling_size_MHz": 16.1, "highest_NQR_line_MHz": 8.06}, "Cu3": {"Vzz_1e21_V_per_m2": -2.82, "asymmetry": 0.0, "Vzz_axis": "along c", "isotope": "63Cu", "quadrupole_coupling_size_MHz": 15.0, "highest_NQR_line_MHz": 7.51}, "Cu4": {"Vzz_1e21_V_per_m2": -2.81, "asymmetry": 0.03, "Vzz_axis": "at right angles to c", "isotope": "63Cu", "quadrupole_coupling_size_MHz": 14.9, "highest_NQR_line_MHz": 7.46}, "Ga": {"Vzz_1e21_V_per_m2": null}, "Al": {"Vzz_1e21_V_per_m2": null}}}, "ground_state": {"method": "r²SCAN", "program": "dft", "energy_above_hull_meV_per_atom": 9, "magnetic_order": "none"}, "notes_on_the_results": {"notes": ["In 10²¹ V/m², Vzz comes out as +0.08 (asymmetry 0.00) at Ga and +0.03 (asymmetry 0.00) at Al. That isn't given as a value, since it changes much with the k-points.", "At Cu3, a coarser mesh of k-points changes the gradient by 7%.", "By Löwdin's projections, Cu2's d orbitals hold 9.75 electrons, and dxy + dx²−y² − (dxz + dyz)/2 − dz² is −0.04, with z along the axis of Vzz; Cu3's d orbitals hold 9.75 electrons, and dxy + dx²−y² − (dxz + dyz)/2 − dz² is −0.04, with z along the axis of Vzz; Cu4's d orbitals hold 9.75 electrons, and dxy + dx²−y² − (dxz + dyz)/2 − dz² is −0.04, with z along the axis of Vzz. These counts move charge from anions to cations, so they compare only between sites with like neighbours, and to about 0.03 electron. A positive imbalance makes Vzz more positive, but uneven p orbitals, which aren't counted, often outweigh it."]}, "run_times": {"this_property": ["r²SCAN single point with electric field gradients (12 atoms, 1,296 k-points): 21 s on 16 vCPUs (AMD EPYC).", "r²SCAN single point with electric field gradients (12 atoms, 588 k-points): 31 s on 4 vCPUs (AMD EPYC).", "r²SCAN single point (12 atoms, 588 k-points): 42 s on 4 vCPUs (AMD EPYC).", "Together these used 10 vCPU-minutes."]}}